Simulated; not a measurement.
{"formula": "V4Fe4Ir5", "space_group": "I4/m", "property": "relaxed structure and formation energy", "method": {"name": "r²SCAN", "program": "dft", "known_error": "On magnetic metals in our tests, it missed measured formation enthalpies by 0.08 eV per atom and volumes by 2% on average. Its competing phases and elements may have used any of our builds. Put on one zero, their energies agreed within 0.13 meV per atom in nine of ten, but about one magnetic run in fifty ended in another state."}, "notes": ["A learned potential took the relaxation's first steps, and DFT finished it. No distortion of lower symmetry was looked for, except any that an order of spins or orbitals brings, so the crystal may be unstable against one.", "The values with spin–orbit coupling rest on a further run, with no atom moved and the spins started along c. All the others leave it out.", "The hull is built from a list of measured and predicted phases of these elements, in the same method. Most of those were relaxed by a learned potential and then loosely by DFT, which in a few left the potential's cell as it was.", "In our tests the cohesive energies of 22 transition metals missed by 0.4 eV per atom on average, and a compound carries its elements' errors in proportion.", "The states at the Fermi level are averaged over about 0.1 eV.", "A label such as Ir1 counts that element's sites, in the structure's order.", "The formation energy is relative to bcc V, ferromagnetic bcc Fe and fcc Ir.", "Our list of phases has no other structure of this formula, so none was compared.", "r²SCAN puts the magnetic metals Cr, Fe and Co too low in energy beside many of their compounds, so one that has been made can seem unstable, most of all where that element is among its competing phases. In our tests, the formation energies of CoSb, Co₂P, Zr₂Co, HfCo₂, FeGe, FeSi and Cr₃Si lay about 0.1 to 0.2 eV per atom above measured ones, but those of Pt's alloys with Cr or Fe (CrPt₃, FePt, FePt₃ and Fe₃Pt) lay about as far below.", "r²SCAN can give a metal moments that are too large, or that the real one lacks, and can choose the wrong order."], "structure": {"cell": {"a": 9.575, "c": 3.799}, "sites": [["V", "8h", 0.1356, 0.2358, 0], ["Fe", "8h", 0.083, 0.6092, 0], ["Ir", "2a", 0, 0, 0], ["Ir", "8h", 0.3039, 0.4435, 0]], "relaxed_in": "r²SCAN", "before_relaxation": {"source": "a calculated one from the Alexandria database", "space_group": "I4/m", "cell": {"a": 9.566, "c": 3.745}, "sites": [["V", "8h", 0.1353, 0.2405, 0], ["Fe", "8h", 0.0762, 0.6047, 0], ["Ir", "2a", 0, 0, 0], ["Ir", "8h", 0.2993, 0.4505, 0]]}}, "values": {"formation_energy_eV_per_atom": -0.311, "energy_above_hull_meV_per_atom": 115, "cohesive_energy_eV_per_atom": 5.92, "band_gap_eV": 0.0, "states_at_fermi_level_per_eV_per_atom": 0.81, "unenhanced_sommerfeld_coefficient_mJ_per_K2_per_mol_of_atoms": 1.91, "density_g_per_cm3": 13.24, "volume_Å3_per_atom": 13.39, "magnetic_order": "ferrimagnetic", "kind_of_order_is_decided_in_this_method": true, "net_moment_μB_per_formula_unit": 8.22, "formation_energy_with_spin_orbit_eV_per_atom": -0.311, "band_gap_with_spin_orbit_eV": 0.0, "states_at_fermi_level_with_spin_orbit_per_eV_per_atom": 0.79, "dimensions_of_bonding": 3, "is_polar": false, "nearest_neighbours_Å": {"V–Ir": 2.56, "V–Fe": 2.57}, "neighbours": {"V": "6 Ir at 2.56 to 2.67 Å, 4 Fe (1 at 2.57, 2 at 2.58 and 1 at 2.85 Å) and 2 V at 2.91 Å [cuboctahedron]", "Fe": "4 V (1 at 2.57, 2 at 2.58 and 1 at 2.85 Å), 5 Fe (1 at 2.63 and 4 at 2.66 Å) and 3 Ir (1 at 2.64 and 2 at 2.67 Å) [cuboctahedron]", "Ir1": "4 V at 2.60 Å and 8 Ir at 2.73 Å [cuboctahedron]", "Ir2": "5 V (1 at 2.56, 2 at 2.62 and 2 at 2.67 Å), 3 Fe (1 at 2.64 and 2 at 2.67 Å) and 4 Ir (2 at 2.73 and 2 at 2.76 Å) [cuboctahedron]"}, "lowest_mixture_of_other_formulas": [{"formula": "VIr", "space_group": "Cmmm", "share_of_atoms": 0.615, "formation_energy_eV_per_atom": -0.605, "structure_is_from": "the Materials Project"}, {"formula": "Fe13Ir3", "space_group": "P4/mmm", "share_of_atoms": 0.308, "formation_energy_eV_per_atom": -0.133, "structure_is_by_analogy": true}, {"formula": "Fe3Ir", "space_group": "P4/mmm", "share_of_atoms": 0.077, "formation_energy_eV_per_atom": -0.164, "structure_is_by_analogy": true}], "energy_above_that_mixture_meV_per_atom": 115, "lower_form_from_the_search_of_magnetic_orders": {"space_group": "C2/m", "cell": {"a": 13.36, "b": 3.87, "c": 9.063, "beta": 131.98}, "sites": [["V", "4i", 0.1353, 0, 0.3798], ["V", "4i", 0.2245, 0, 0.0848], ["Fe", "4i", 0.0864, 0, 0.6849], ["Fe", "4i", 0.3858, 0, 0.4632], ["Ir", "2a", 0, 0, 0], ["Ir", "4i", 0.3125, 0, 0.7518], ["Ir", "4i", 0.4403, 0, 0.1466]]}}, "notes_on_the_results": {"notes": ["The search of magnetic orders also led to another form, with space group C2/m and 13.40 Å³ per atom, which is 4 meV per atom lower. That form is ferrimagnetic, with moments of up to 2.96 μB within atomic spheres.", "Neighbours in that form: V1 has 6 Ir at 2.51 to 2.76 Å, 4 Fe (2 at 2.53, 1 at 2.61 and 1 at 2.89 Å) and 2 V at 2.99 Å. V2 has 6 Ir at 2.54 to 2.68 Å, 4 Fe (1 at 2.55, 2 at 2.73 and 1 at 2.76 Å) and 2 V at 2.82 Å [cuboctahedron]. Fe1 has 5 Fe (1 at 2.49, 2 at 2.52 and 2 at 2.79 Å), 4 V (1 at 2.61, 2 at 2.73 and 1 at 2.76 Å) and 3 Ir (2 at 2.63 and 1 at 2.65 Å) [cuboctahedron]. Fe2 has 5 Fe (2 at 2.52, 1 at 2.65 and 2 at 2.79 Å), 4 V (2 at 2.53, 1 at 2.55 and 1 at 2.89 Å) and 3 Ir (1 at 2.63 and 2 at 2.77 Å) [cuboctahedron]. Ir1 has 4 V (2 at 2.55 and 2 at 2.61 Å) and 8 Ir at 2.75 Å [cuboctahedron]. Ir2 has 5 V (1 at 2.51, 2 at 2.60 and 2 at 2.68 Å), 3 Fe (1 at 2.65 and 2 at 2.77 Å) and 4 Ir (3 at 2.75 and 1 at 2.77 Å) [cuboctahedron]. Ir3 has 5 V (1 at 2.54, 2 at 2.61 and 2 at 2.76 Å), 3 Fe at 2.63 Å and 4 Ir (3 at 2.75 and 1 at 2.77 Å) [cuboctahedron].", "The other values and the later notes are of the crystal, and not of that form."]}, "run_times": {"relaxation_and_ground_state": ["The learned potential PET-OMat, first guess at the structure, which DFT may not use (13 atoms): 6 s on 4 vCPUs (AMD EPYC).", "r²SCAN single point, 2 runs (13 atoms, spin-polarised): 51 s (81 k-points) and 63 s (180 k-points, light settings) on 4 vCPUs (Intel Xeon).", "r²SCAN relaxation, 5 runs (spin-polarised): from 49 s (26 atoms, 108 k-points, 8 steps) to 3.8 min (52 atoms, 72 k-points, 14 steps) on 16 vCPUs, summing to 10 min.", "r²SCAN single point, 3 runs (13 atoms, light settings): from 12 s (180 k-points) to 21 s (192 k-points, spin-polarised) on 4 vCPUs (Intel Xeon), summing to 53 s.", "r²SCAN single point, 13 runs (spin-polarised): from 6 s (13 atoms, 180 k-points, light settings) to 97 s (52 atoms, 48 k-points, light settings) on 16 vCPUs, summing to 9.0 min.", "r²SCAN single point with band energies (13 atoms, 648 k-points, bands at 195 k-points, spin-polarised): 65 s on 16 vCPUs (Intel Xeon).", "r²SCAN single point with density of states (13 atoms, 162 k-points, 1,296-point k-mesh for the density of states, spin-polarised): 11 s on 16 vCPUs (AMD EPYC).", "r²SCAN+SOC single point with density of states (13 atoms, 162 k-points, 1,296-point k-mesh for the density of states): 38 s on 16 vCPUs (AMD EPYC).", "Together these used 5.8 vCPU-hours."]}}